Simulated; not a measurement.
{"formula": "Zn3P2S8", "space_group": "P-4n2", "property": "Seebeck coefficient against doping and temperature", "of": {"carriers": "electrons"}, "method": {"name": "Boltzmann equation at a constant relaxation time, on HSE06's bands with spin–orbit coupling, as our own script fitted them to its levels and r²SCAN's", "program": "The DFT code and BoltzTraP2 26.3.1", "known_error": "In our only tests with gaps over 1 eV in r²SCAN, on three oxides and TiCoSb, whose gaps reach 2.2 eV, it fell short of all 14 measured coefficients, typically by a third. Our checks add no k-points between the lines that a note describes, so a value can occasionally be off by several times what they show, above all where many bands cross near an edge, as in a supercell."}, "notes": ["Each mass is that of one parabolic band with as many electrons and the same conductivity or Seebeck coefficient.", "The values without an axis are for grains of all orientations side by side.", "While one sign of carrier conducts, the coefficient depends on how the relaxation time changes with energy, and not on its length. The second set of values has scattering in proportion to the density of states, which in doped crystals missed measurements by more, nearly always falling short, and sometimes had the wrong sign.", "The highest power factor is sought among the dopings of 10¹⁷ to 10²¹ per cm³ that give the coefficient the carriers' own sign, and leave the Fermi level within 0.5 eV of the gap.", "Doping only moves the Fermi level in the static crystal's bands, which is crude at 10²¹ per cm³. Phonon drag and polarons are left out, and whether the crystal can be so doped or so heated isn't calculated.", "The remaining notes are on the crystal's structure and ground state.", "The gap in r²SCAN is typically 20 to 30% too narrow, by our tests."], "values": {"net_doping_per_cm3": [1e+18, 1e+19, 1e+20, 1e+21], "seebeck_coefficient_microvolt_per_K": {"300 K": [-532, -334, -148, -37], "600 K": [-613, -415, -222, -74], "900 K": [-667, -469, -274, -111]}, "seebeck_coefficient_with_scattering_by_density_of_states_microvolt_per_K": {"300 K": [-496, -300, -120, -3], "600 K": [-572, -374, -181, -13], "900 K": [-613, -415, -219, -38]}, "seebeck_coefficient_by_axis_microvolt_per_K": {"a": {"300 K": [-540, -342, -156, -45], "600 K": [-626, -428, -235, -93], "900 K": [-687, -489, -295, -137]}, "c": {"300 K": [-526, -329, -143, null], "600 K": [-603, -405, -211, -53], "900 K": [-649, -451, -255, -81]}}, "conductivity_over_relaxation_time_1e18_per_ohm_m_s": {"300 K": [0.025, 0.25, 2.5, 22], "600 K": [0.024, 0.24, 2.4, 20], "900 K": [0.022, 0.22, 2.2, 17]}, "conductivity_over_relaxation_time_by_axis_1e18_per_ohm_m_s": {"a": {"300 K": [0.015, 0.15, 1.6, 17], "600 K": [0.016, 0.16, 1.6, 15], "900 K": [0.015, 0.15, 1.5, 14]}, "c": {"300 K": [0.045, 0.45, 4.4, 33], "600 K": [0.042, 0.42, 4.1, 29], "900 K": [0.036, 0.35, 3.4, 24]}}, "fermi_level_above_the_conduction_band_bottom_eV": {"300 K": [-0.1, -0.03, 0.05, 0.27], "600 K": [-0.24, -0.12, 0.01, 0.25], "900 K": [-0.42, -0.24, -0.05, 0.21]}, "conductivity_mass_in_electron_masses": {"300 K": [1.1, 1.1, 1.1, 1.3], "600 K": [1.2, 1.2, 1.2, 1.4], "900 K": [1.3, 1.3, 1.3, 1.6]}, "seebeck_mass_in_electron_masses": {"300 K": [1.3, 1.3, 1.3, 1.2], "600 K": [1.3, 1.3, 1.2, 1.3], "900 K": [1.3, 1.3, 1.3, 1.4]}, "highest_power_factor_over_relaxation_time_1e10_W_per_m_K2_s": {"300 K": 5.5, "600 K": 14, "900 K": 23}, "doping_at_that_power_factor_per_cm3": {"300 K": 1e+20, "600 K": 3e+20, "900 K": 5e+20}, "seebeck_coefficient_at_that_power_factor_microvolt_per_K": {"300 K": -143, "600 K": -148, "900 K": -149}, "gap_of_these_bands_eV": 3.46}, "structure": {"cell": {"a": 7.833, "c": 9.096}, "sites": [["Zn", "2a", 0, 0, 0], ["Zn", "4h", 0, 0.5, 0.0154], ["P", "4f", 0.2423, 0.2577, 0.25], ["S", "8i", 0.0235, 0.7485, 0.8622], ["S", "8i", 0.0312, 0.237, 0.3749]], "relaxed_in": "r²SCAN", "starting_structure": "a measured one from the Crystallography Open Database"}, "ground_state": {"method": "r²SCAN", "program": "dft", "energy_above_hull_meV_per_atom": 0, "magnetic_order": "none"}, "notes_on_the_results": {"notes": ["The bands are r²SCAN's, corrected by a fit to HSE06's own levels at 34 k-points. Near the edges the fit misses a point that is left out of it by about 4 meV, on average.", "The bands have a gap of 3.46 eV, against a gap of 2.72 eV in r²SCAN with spin–orbit coupling.", "Within 0.3 eV of their bottom, the conduction bands have minima at Γ (one valley) and at Γ (one valley, 0.27 eV higher).", "The sums count the calculated bands' states within 1.2 eV of the band edges, with BoltzTraP2's limit on the Fermi function's argument (fd._FD_XMAX) set to 60. For the second set, our script finds the mean squared velocity at each energy in bins of 0.005 meV, on up to eight randomly shifted k-meshes.", "BoltzTraP2 interpolated the bands from 216 k-points that symmetry leaves distinct, and misses further points near the edges by about 2 meV. The crystal's lattice planes lie up to 9.1 Å apart, so each k-point near a band edge was put on a line of 16 across the zone, at right angles to those planes. As a check, the sums were repeated with lines of half as many, and with a Fourier series that is smoother from one line to the next, each time with other random shifts. That changes the given tables of Seebeck coefficients and conductivities by 5% or less, with a coefficient's size taken as at least 86 μV/K and at most 500. Any that it changes by over 5%, or doesn't give, is null, as is an axis's coefficient wherever its conductivity is. So is any mass or power factor that rests on one, or itself changes by over 10%, or whose best doping isn't settled."]}, "run_times": {"this_property": ["r²SCAN+SOC single point with band energies, 3 runs (26 atoms, 3×3×3 k-mesh): from 19 s (bands at 4 k-points) to 86 s (bands at 50 k-points) on 16 vCPUs (AMD EPYC), summing to 2.4 min.", "Gaussian-process model of a hybrid's correction to the bands, 3 runs: 1 to 2 s each on 4 vCPUs (AMD EPYC), summing to 5 s.", "HSE06+SOC single point with band energies, 4 runs (26 atoms, 8 k-points, light settings): from 2.5 min (bands at 6 k-points) to 6.7 min (bands at 9 k-points) on 32 vCPUs, summing to 15 min.", "r²SCAN+SOC single point with band energies, 3 runs (26 atoms, 3×3×3 k-mesh): from 98 s (bands at 61 k-points) to 5.5 min (bands at 60 k-points) on 16 vCPUs (Intel Xeon), summing to 11 min.", "BoltzTraP2, band interpolation and Boltzmann transport, 3 runs (26 atoms, 40 bands): from 23 s (120 irreducible k-points) to 24 s (216 irreducible k-points) on 4 vCPUs (Intel Xeon), summing to 71 s.", "BoltzTraP2, band interpolation and search for valleys (26 atoms, 40 bands, 41 irreducible k-points): 2 s on 4 vCPUs (Intel Xeon).", "Together these used 12 vCPU-hours."]}}